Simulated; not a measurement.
{"material": "amorphous B₇₇N₂₃ at 2.169 g/cm³", "family": "covalent amorphous films", "design": {"base": "B", "second": "N", "second_percent": 23, "third": null, "third_percent": 0, "fourth": null, "fourth_percent": 0, "packing": 74}, "nominal_atomic_percent": {"B": 77.0, "N": 23.0}, "method": "One cell of this glass, which learned potentials quenched from the melt and DFT then relaxed. One cell's values scatter about the glass's. Springs hindered gas molecules from forming while it was hot, and where there is Si they also hinder any O from bonding to C or H. The density is an input. So fast a quench leaves far more dangling bonds than a real film has, and the composition may really crystallise or unmix. VASP then calculated the cells in r²SCAN+rVV10 at one k-point, without spin. A cell counts as relaxed if no force is over 0.15 eV/Å. A learned potential proposes how the ions follow a strain or a field, and directions in which it slides are pinned. That can leave one cell's modulus a fifth too high. The moduli are Voigt's averages, an upper bound. Neighbours are counted within 0.4 Å of the sum of their covalent radii but not across four-membered rings, and their means are over the atoms other than hydrogen. The mean bond length averages each kind of bond's median, and leaves out bonds to hydrogen. The formation energy is from the elements' crystals and molecules, whose runs had their own cutoff and k-meshes, with no correction. The electrons' responses are plain r²SCAN's. The spectrum is of independent electrons on a finer mesh, with the empty bands raised by HSE06's shift. The index is at 633 nm, from ε∞ in a finite field, with that spectrum's dispersion. A defect's absorption can pull a cell's index below √ε∞.", "check_against_measurements": {"summary": "Against measurements on deposited films, at their measured densities, this method's mean error, and its root-mean-square error in a change, were: Young's modulus 15% high and 31% (9 cases, and 4 with no value); index 31% high and 76% (10 cases, and 7 with no value); dielectric constant κ 4% low and 23% (13 cases, and 1 with no value). Over amorphous materials of all sorts, they were 1% high and 2% for 50 bond lengths, and 1% high and 13% for 53 coordination numbers. The index did no better than predicting no change. No formation energy or thermal conductivity was compared.", "properties": {"Young's modulus": {"bar": "missed, with an error in a change of 31%, against a bar of 22% and 143% for predicting no change", "least_change_taken_as_resolved": "37%"}, "dielectric constant κ": {"bar": "missed, with an error in a change of 23%, against a bar of 15% and 40% for predicting no change", "least_change_taken_as_resolved": "27%"}, "mean bond length": {"bar": "missed, with an error in a change of 2.7% among films, against a bar of 2% and 22% for predicting no change", "least_change_taken_as_resolved": "4%"}, "mean coordination number": {"bar": "missed, with an error in a change of 13% (15% among films), against a bar of 10% and 69% for predicting no change", "least_change_taken_as_resolved": "17%"}}, "failed": {"refractive index": "an error in a change of 76%, against a bar of 3.5% and 18% for predicting no change"}}, "atoms_in_the_cell": {"B": 77, "N": 23}, "density_g_per_cm3": 2.169, "youngs_modulus_gpa": 214.116, "mean_coordination": 4.22, "mean_bond_length_angstrom": 1.667, "formation_energy_ev_per_atom": -0.223, "pressure_gpa": -1.786, "bulk_modulus_gpa": 132.331, "shear_modulus_gpa": 87.016, "failures": [], "structure_from_the_learned_potential": {"cubic_cell_side_angstrom": 9.597, "positions_angstrom": {"B": [[4.074, 4.592, 3.629], [2.321, 5.931, 4.369], [1.556, 9.159, 6.385], [8.66, 1.651, 2.713], [5.785, 2.311, 6.94], [5.253, 0.089, 4.459], [8.86, 1.048, 4.983], [1.372, 1.292, 0.425], [3.686, 7.123, 4.549], [5.51, 6.823, 1.798], [7.778, 4.396, 4.983], [5.859, 2.185, 9.233], [8.797, 7.36, 4.214], [3.481, 8.408, 9.073], [8.67, 1.884, 6.543], [7.164, 1.733, 5.492], [1.559, 5.398, 1.086], [2.882, 4.263, 5.042], [3.587, 6.09, 3.138], [7.779, 8.939, 6.859], [7.74, 2.955, 0.845], [7.55, 7.592, 0.527], [2.769, 0.378, 3.63], [9.459, 0.189, 6.402], [5.035, 3.2, 3.66], [5.9, 8.452, 6.768], [6.929, 4.369, 8.505], [8.67, 9.428, 9.185], [2.885, 1.755, 8.037], [1.709, 8.897, 4.684], [7.016, 1.003, 6.973], [8.123, 5.071, 6.57], [3.89, 5.414, 0.699], [3.691, 4.909, 6.588], [3.003, 7.342, 0.652], [4.753, 1.708, 4.367], [5.65, 2.828, 5.321], [6.481, 3.806, 4.218], [8.348, 8.882, 5.137], [4.196, 4.174, 8.117], [1.954, 5.408, 6.035], [6.756, 0.554, 1.402], [3.026, 6.726, 6.229], [4.671, 0.023, 2.853], [2.807, 8.279, 7.32], [2.538, 3.415, 0.205], [8.873, 3.572, 6.182], [1.11, 0.369, 3.444], [4.421, 8.805, 7.593], [0.732, 9.518, 1.08], [3.732, 0.601, 5.134], [0.814, 2.921, 4.239], [4.746, 1.041, 7.572], [5.887, 6.029, 9.053], [0.496, 8.251, 3.577], [7.4, 6.907, 3.536], [3.786, 8.755, 4.122], [7.252, 7.43, 7.327], [0.42, 3.32, 1.376], [9.424, 4.211, 4.644], [7.369, 0.446, 4.136], [8.471, 0.69, 7.775], [5.863, 6.784, 6.726], [8.681, 5.83, 5.072], [6.636, 9.463, 5.535], [0.412, 7.337, 0.305], [4.684, 4.506, 5.202], [0.688, 5.844, 4.62], [3.11, 1.934, 4.112], [4.652, 6.215, 5.814], [3.371, 0.477, 6.753], [5.009, 6.039, 4.113], [0.282, 5.02, 6.206], [8.717, 5.248, 0.586], [1.695, 9.127, 8.453], [6.979, 5.877, 7.643], [4.564, 0.038, 0.237]], "N": [[6.25, 6.893, 0.584], [0.631, 9.038, 2.369], [2.219, 2.976, 4.509], [3.178, 3.11, 8.569], [1.923, 0.963, 8.754], [6.759, 1.959, 0.678], [5.932, 3.264, 8.164], [7.755, 4.232, 0.109], [1.657, 6.789, 0.769], [4.679, 5.235, 9.16], [6.112, 6.623, 3.158], [2.754, 4.633, 0.92], [0.147, 1.579, 3.814], [4.907, 1.146, 9.015], [8.717, 6.704, 0.418], [7.646, 9.04, 0.529], [5.256, 0.029, 1.566], [0.453, 8.688, 9.355], [0.315, 4.735, 1.199], [4.004, 6.592, 1.695], [1.541, 2.62, 0.872], [7.532, 0.774, 2.746], [8.816, 2.645, 1.74]]}}, "structure_relaxed_by_dft": {"cubic_cell_side_angstrom": 9.597, "positions_angstrom": {"B": [[4.149, 4.616, 3.579], [2.228, 6.057, 4.424], [1.532, 9.138, 6.377], [8.647, 1.639, 2.724], [5.917, 2.322, 6.85], [5.21, 0.13, 4.447], [8.869, 1.029, 4.989], [1.307, 1.299, 0.446], [3.655, 7.171, 4.549], [5.446, 6.878, 1.757], [7.825, 4.434, 5.085], [6.037, 2.097, 9.183], [8.721, 7.307, 4.208], [3.451, 8.428, 9.074], [8.695, 1.857, 6.559], [7.142, 1.706, 5.469], [1.555, 5.39, 1.107], [2.845, 4.312, 4.922], [3.537, 6.085, 3.151], [7.87, 8.893, 6.834], [7.727, 2.979, 0.923], [7.527, 7.579, 0.515], [2.674, 0.347, 3.793], [9.462, 0.164, 6.416], [5.193, 3.316, 3.646], [5.849, 8.365, 6.702], [7.051, 4.269, 8.475], [8.653, 9.426, 9.206], [2.796, 1.765, 8.007], [1.706, 8.777, 4.7], [7.001, 0.931, 6.939], [8.222, 5.087, 6.664], [3.883, 5.366, 0.721], [3.681, 4.932, 6.54], [2.999, 7.329, 0.629], [4.721, 1.741, 4.129], [5.655, 2.748, 5.214], [6.585, 3.858, 4.283], [8.365, 8.872, 5.1], [3.944, 4.281, 8.106], [2.005, 5.362, 6.054], [6.732, 0.571, 1.438], [3.014, 6.749, 6.207], [4.633, 0.163, 2.837], [2.759, 8.323, 7.307], [2.542, 3.374, 0.272], [8.931, 3.554, 6.225], [1.08, 0.416, 3.444], [4.399, 8.779, 7.595], [0.64, 9.502, 1.097], [3.74, 0.726, 5.144], [0.811, 2.974, 4.215], [4.888, 0.978, 7.508], [5.853, 5.982, 9.065], [0.48, 8.153, 3.6], [7.335, 6.916, 3.482], [3.808, 8.801, 4.129], [7.285, 7.409, 7.38], [0.415, 3.325, 1.42], [9.434, 4.262, 4.656], [7.376, 0.42, 4.154], [8.459, 0.66, 7.778], [5.88, 6.709, 6.779], [8.77, 5.824, 5.181], [6.629, 9.366, 5.515], [0.403, 7.318, 0.33], [4.651, 4.495, 5.148], [0.556, 6.149, 4.373], [3.066, 1.907, 4.089], [4.684, 6.232, 5.798], [3.391, 0.602, 6.76], [4.985, 6.125, 4.097], [0.356, 5.01, 6.294], [8.708, 5.255, 0.623], [1.699, 9.12, 8.522], [6.979, 5.861, 7.692], [4.587, 0.026, 0.203]], "N": [[6.214, 6.881, 0.554], [0.597, 9.033, 2.427], [2.215, 3.043, 4.392], [3.162, 3.106, 8.591], [1.874, 0.972, 8.781], [6.75, 1.979, 0.769], [6.284, 3.086, 8.097], [7.748, 4.239, 0.159], [1.649, 6.785, 0.786], [4.646, 5.167, 9.151], [6.055, 6.691, 3.11], [2.74, 4.611, 0.954], [0.135, 1.586, 3.832], [5.091, 1.048, 8.92], [8.704, 6.702, 0.452], [7.628, 9.034, 0.546], [5.235, 0.029, 1.546], [0.447, 8.673, 9.386], [0.311, 4.733, 1.215], [3.97, 6.584, 1.675], [1.538, 2.596, 0.938], [7.523, 0.754, 2.763], [8.81, 2.668, 1.8]]}}, "run_times": ["melt and quenches on learned NEPs in LAMMPS, and an anneal on PET-MAD-S 1.6, 6 runs (100 atoms): 3,589 to 3,844 s each on 4 vCPUs (AMD EPYC).", "r²SCAN+rVV10 relaxation in VASP, 6 runs (100 atoms): 302 to 1,402 s each on 16 vCPUs (AMD EPYC, Intel Xeon).", "r²SCAN response to a field in VASP, 3 runs (100 atoms): 595 to 2,647 s each on 16 vCPUs (AMD EPYC).", "a step, with no result: 2,351 s on 16 vCPUs (AMD EPYC).", "r²SCAN+rVV10 elastic constants in VASP, 5 runs (100 atoms): 580 to 1,482 s each on 16 vCPUs (AMD EPYC, Intel Xeon).", "HSE06 levels in VASP, 4 runs (100 atoms): 34 to 73 s each on 16 vCPUs (AMD EPYC, Intel Xeon).", "r²SCAN optical spectrum in VASP, 4 runs (100 atoms): 137 to 142 s each on 16 vCPUs (AMD EPYC).", "r²SCAN response to a field in VASP, with no result: 2,673 s on 16 vCPUs (Intel Xeon).", "r²SCAN+rVV10 force constants in VASP, with no result: 221 s on 16 vCPUs (Intel Xeon).", "r²SCAN+rVV10 force constants in VASP (100 atoms): 392 s on 16 vCPUs (AMD EPYC).", "r²SCAN+rVV10 elastic constants in VASP, with no result: 230 s on 16 vCPUs (AMD EPYC)."]}